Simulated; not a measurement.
{"formula": "V4W5Mo", "space_group": "C2/m", "property": "optical response and colour of a metal", "method": {"name": "r²SCAN", "program": "dft", "known_error": "In our tests on 21 metals, its reflectance near 633 nm missed the measured one by 4 percentage points in the median, but by 19 to 28 in copper, TiN and AuAl₂, and in an earlier test by 38 in VN."}, "notes": ["The spectrum is that of independent particles, without local fields or spin–orbit coupling. The free electrons' damping isn't calculated, but taken as 0.1 eV. The transitions between bands are smeared by 0.1 eV, and their lifetimes, which would smooth peaks and dips, are left out.", "A reflectance is a flat surface's at normal incidence, and the colour is that of its mirror reflection in daylight. They and ε are means over polarisations. The film is free-standing and has that mean ε, and the sunlight is AM1.5G. The sphere is far smaller than the wavelength, and a value for a range is a mean over photon energy.", "The lowest plasmon is taken as the first energy at which ε₁ rises through zero with an ε₂ under 2, or under 5 if that zero is sharp. The strongest peak of energy loss can lie far higher. Over 8 eV ε₁ often grazes zero, so the plasmon can be many eV wide, and another zero could have counted. Its energy hasn't been tested against measurement."], "values": {"unscreened_plasma_energy_of_free_electrons_eV": 6.06, "least_unscreened_plasma_energy_over_polarisations_eV": 5.84, "polarisation_of_plasmon_and_onset": "none, as they are those of the mean ε", "lowest_plasmon_eV": 10.85, "interband_onset_eV": null, "reflectance_percent": {"450 nm": 55, "550 nm": 56, "633 nm": 59, "650 nm": 60}, "permittivity_at_633_nm": {"ε1": -1.7, "ε2": 26}, "interband_ε2": {"0.5 eV": 65, "0.75 eV": 41, "1 eV": 33, "1.25 eV": 33, "1.5 eV": 31, "2 eV": 25, "3 eV": 19, "5 eV": 21}, "plasmonic_quality_−ε1/ε2_at_633_nm": 0.06, "colour_CIELAB": {"L*": 80, "a*": 1, "b*": 2, "C*": 2}, "sunlight_absorbed_by_an_opaque_piece_percent": 36, "daylight_through_a_10_nm_film_percent": 18, "width_of_hyperbolic_range_eV": 0.0, "absorption_of_a_small_sphere_in_water_um2_per_um3": {"400 to 700 nm": 11, "700 to 1350 nm": 4.2}, "mean_interband_ε2_from_800_to_2500_nm": 37}, "structure": {"cell": {"a": 12.698, "b": 4.42, "c": 5.323, "beta": 97.38}, "sites": [["V", "4i", 0.2014, 0, 0.9017], ["V", "4i", 0.4002, 0, 0.3003], ["W", "2a", 0, 0, 0], ["W", "4i", 0.2011, 0, 0.3997], ["W", "4i", 0.3988, 0, 0.8035], ["Mo", "2c", 0, 0, 0.5]], "relaxed_in": "r²SCAN", "starting_structure": "a calculated one from the Alexandria database"}, "ground_state": {"method": "r²SCAN", "program": "dft", "energy_above_hull_meV_per_atom": 18, "magnetic_order": "none"}, "notes_on_the_results": {"notes": ["The free electrons' plasma energy is 6.06 eV (6.3 at 10° from c, 6.0 along b and 5.8 at 18° from a). The mean ε₁ first rises through zero at 2.19 eV, but with an ε₂ of 24 that is too damped to count as a plasmon. The lowest zero that is sharp, or has little loss, is the plasmon at 10.85 eV.", "Up to 8 eV, the mean ε₂ of the transitions between bands has a local peak of 24 at 4.5 eV. It is already over 1 at 0.3 eV, the lowest energy that is looked at, so no onset is given. A clear window, in which it stays under 1 just above the plasmon, is looked for only where the plasmon lies under 5 eV.", "The absorption of a small sphere of it in water has no strong, clear peak between 0.5 and 5 eV, but rises to 24 μm² per μm³ by 5 eV. The sphere's plasmon needs ε₁ near −3.5 and a small ε₂.", "From 4.08 eV to 4.65 eV, ε₁ is negative for one polarisation and positive for another, and that is the widest of several such stretches. But to count as hyperbolic it has to be larger in size than ε₂ in both, and no such range is 0.05 eV wide. Within that stretch it comes nearest at 4.36 eV, where ε is −2.9 + 25i at 10° from a and 2.6 + 23i along b."]}, "run_times": {"this_property": ["r²SCAN single point with independent-particle optics (10 atoms, 420 k-points, 210-point k-mesh for the optics, 166 bands, k·p interpolation between the k-points): 64 s on 16 vCPUs (AMD EPYC)."]}}